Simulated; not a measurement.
{"formula": "RuSb2", "space_group": "Pnnm", "property": "point defect", "of": {"defect": "Ru vacancy"}, "method": {"name": "r²SCAN supercell at one k-point, searched from several starting structures in PBEsol, corrected for its size, and set against HSE06's band edges", "program": "VASP 6.6.1, with our DFT code for the band edges and the permittivity, and pydefect 0.10.1 for the correction", "known_error": "This sort of defect wasn't checked systematically, but donors' levels deeper than 0.1 eV were 0.4 eV from measured ones on average, and anion vacancies' 0.6 eV; formation energies were 0.5 eV off for Schottky and Frenkel pairs, nearly all in halides, and a like calculation of neutral oxygen vacancies was 0.8 eV off."}, "notes": ["Charges from +4 to −4 were calculated, in a supercell of 48 atoms whose images lie 11.1 Å apart. There, at one mean-value k-point, away from Γ, VASP relaxed 23 defect structures with PBEsol, and then, with r²SCAN, the best at each charge that the defect held. A relaxation stops, often at its first step in the second functional, once it is predicted to gain under 4 meV more in the first or 8 meV in the second, and that gain is counted. One that runs out of steps may have up to 50 meV left. The size correction (after Kumagai and Oba) uses a static permittivity of 31 to 36 by axis.", "Two or more of the vacancy's holes can bond the anions around it in many ways, and the search began from few of those. In our tests on cations' vacancies a wider one lowered some states by over 1 eV, and changed the stable charges of 25 of 38, mostly by adding a positive one low in the gap. So at the charges that hold that many holes the energy may be too high, and a stable charge or a level may be missing or wrong."], "caution": "The crystal's structure or ground state is in some doubt; see the notes after the results.", "values": {"host_band_gap_eV": 0.49, "stable_charges": [0], "further_charges_may_be_stable": true, "transition_levels": [], "formation_energy_with_fermi_level_at_valence_band_top_eV": {"+2": 2.07, "+1": 1.76, "0": 1.51, "-1": 2.29}, "formation_energy_with_fermi_level_in_mid_gap_eV": 1.51, "growth_for_these_energies": {"favours_the_defect": "most", "chemical_potentials_from_elements_at_0_K_eV": {"Ru": -0.86}, "in_equilibrium_with": ["elemental Sb"]}, "opposite_growth": {"chemical_potentials_from_elements_at_0_K_eV": {"Ru": 0.0}, "in_equilibrium_with": ["elemental Ru"], "adds_to_formation_energy_eV": 0.86}}, "structure": {"cell": {"a": 5.979, "b": 6.714, "c": 3.214}, "sites": [["Ru", "2a", 0, 0, 0], ["Sb", "4g", 0.1825, 0.3588, 0]], "relaxed_in": "r²SCAN", "starting_structure": "a measured one from the Crystallography Open Database"}, "ground_state": {"method": "r²SCAN", "program": "our DFT code", "energy_above_hull_meV_per_atom": 0, "magnetic_order": "none"}, "notes_on_the_results": {"notes": ["Aligned by the mean electrostatic potential, HSE06's valence-band top lies 0.23 eV below r²SCAN's, and its conduction-band bottom 0.12 eV above r²SCAN's, whose gap is 0.14 eV with the supercell's settings. These values leave out spin–orbit coupling, which widens the ground state's gap by 0.03 eV. Unless it is said below, a deep level stays put while those edges move, so its depth changes by that edge's shift.", "The defect is neutral at every Fermi level, with no level in the gap. No positive state was found to be stable in the gap (though the crossing (+1/0) lies only 0.25 eV inside the valence band). No negative state was found to be stable in the gap (though the crossing (0/−1) lies only 0.29 eV inside the conduction band).", "At a charge of 0, its 6 nearest Sb (at first 2.66 Å away) move about 0.05 Å inwards, and its 2 nearest Ru (at first 3.21 Å away) move about 0.05 Å outwards.", "At a charge of +2, +1 and −1, where it isn't stable, the last carriers may be the band's own, which only so small a cell holds near the defect.", "The remaining notes are on the crystal's structure and ground state.", "In r²SCAN, a gap as narrow as this crystal's is often half the real one, or less."]}, "run_times": {"this_property": ["Our DFT code, r²SCAN single point (6 atoms, 72 k-points): 6 s on 4 vCPUs (AMD EPYC).", "Our DFT code, HSE06 single point with band energies, 3 runs (6 atoms, 108 k-points): from 66 s (bands at 7 k-points) to 93 s (bands at 9 k-points) on 16 vCPUs (AMD EPYC), summing to 4.0 min.", "Our DFT code, r²SCAN single point with band energies (6 atoms, 225 k-points, bands at 4 k-points): 10 s on 4 vCPUs (AMD EPYC).", "Our DFT code, r²SCAN DFPT Γ-point phonons, permittivity and Born charges with their ground state (6 atoms, 300 k-points, further k-points of its own for the field's response): 67 s on 16 vCPUs (AMD EPYC).", "pydefect, finite-size charge corrections, 26 runs: 1 to 3 s each on 4 vCPUs, summing to 58 s.", "Its runs, timed or not, include those on the perfect crystal, and any on an element, but not those behind its hull of competing phases."]}}